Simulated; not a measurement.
{"formula": "TaON", "space_group": "I4_1md", "property": "electric field gradients and quadrupole couplings", "method": {"name": "r²SCAN", "program": "dft", "known_error": "In our tests on 74 crystals, 83 quadrupole couplings of various elements lay typically 10% from the measured ones, and within 25% four times in five, though small ones can be far off."}, "notes": ["The gradients are for atoms at rest. Vzz is the tensor's principal value of largest size. A coupling is the size of eQVzz/h, for the isotope's tabulated quadrupole moment Q (Stone, IAEA, INDC(NDS)-0833, 2021).", "Spin–orbit coupling is left out, which can move the gradients at and beside Ta. In our tests it moved some heavy elements' by next to nothing, and Bi's in Bi₂Se₃ by over half.", "The remaining notes are on the crystal's structure and ground state.", "The gap in r²SCAN is typically 20 to 30% too narrow, by our tests."], "structure": {"cell": {"a": 3.907, "c": 10.279}, "sites": [["Ta", "4a", 0, 0, 0], ["O", "4a", 0, 0, 0.2279], ["N", "4a", 0, 0, 0.8112]], "relaxed_in": "r²SCAN", "starting_structure": "a calculated one from the Alexandria database"}, "values": {"sites": {"Ta": {"Vzz_1e21_V_per_m2": 21.2, "asymmetry": 0.22, "isotope": "181Ta", "quadrupole_coupling_size_MHz": 1627, "highest_NQR_line_MHz": 347}, "O": {"Vzz_1e21_V_per_m2": -1.72, "asymmetry": 0.74, "isotope": "17O", "quadrupole_coupling_size_MHz": 1.06, "highest_NQR_line_MHz": 0.293}, "N": {"Vzz_1e21_V_per_m2": -2.3, "asymmetry": 0.43, "Vzz_axis": "along c (towards a neighbouring Ta)", "isotope": "14N", "quadrupole_coupling_size_MHz": 1.14, "highest_NQR_line_MHz": 0.972}}}, "ground_state": {"method": "r²SCAN", "program": "dft", "energy_above_hull_meV_per_atom": 74, "magnetic_order": "none"}, "notes_on_the_results": {"notes": ["By Löwdin's projections, N's p orbital along the axis of Vzz holds 1.47 electrons, and the two across it 1.39 each on average. These counts move charge from anions to cations, so they compare only between sites with like neighbours, and to about 0.03 electron. In our tests an imbalance of under 0.2 electron followed the gradient poorly.", "The remaining notes are on the crystal's structure and ground state.", "The crystal lies 74 meV per atom above another structure of this formula, a measured one (COD 1525454) in space group P2_1/c."]}, "run_times": {"this_property": ["r²SCAN single point with electric field gradients (6 atoms, 512 k-points): 8 s on 4 vCPUs (AMD EPYC).", "r²SCAN single point (6 atoms, 512 k-points): 8 s on 4 vCPUs (AMD EPYC).", "Together these used 64 vCPU-seconds."]}}